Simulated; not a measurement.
{"material": "amorphous Zr₀.₉Si₀.₁O₁.₂₂N₀.₅₂ on monolayer MoS₂", "family": "amorphous insulators on monolayer channels", "design": {"channel": "MoS2", "host": "Zr", "guest": "Si", "share": 0.1, "nitrogen": 0.3}, "what": "one periodic stack of amorphous Zr₀.₉Si₀.₁O₁.₂₂N₀.₅₂ and monolayer MoS₂, with two interfaces", "formula": "Mo12Zr36H8N22O51S24Si4", "method": "A stack is periodic, with one perfect trigonal prismatic sheet of 12 formula units between the two faces of a film of the insulator. The film was melted and quenched alone by the learned potential PET-MAD, with every mass set to 25 u, and four hydrogens on each face, which extra anions balance (two H₂O in an oxide). Restraints kept it within 21 Å, the anions apart, and each hydrogen on an anion near its face. That potential, with D3's dispersion, laid the sheet on the film and set the stack's height. Then r²SCAN+rVV10 relaxed its atoms for up to about eight steps at Γ, and r²SCAN at one other k-point lined up the sheet and the film's middle by the potentials at their atoms. The insulator's edges are medians over 6 cells of the glass alone, which PET-MAD quenched and r²SCAN relaxed. They are from PBE0 with 1/ε∞ of exact exchange, in one snapshot of PET-MAD's zero-point and 300 K vibrations. The sheet is cut from the 2H crystal, as r²SCAN+rVV10 relaxes that. Its edges are the free sheet's in HSE06, each moved as spin–orbit coupling moves r²SCAN's. The code is our DFT code, but for the crystal, the spin–orbit shifts and the glass's ε∞, which are VASP's.", "check_against_measurements": {"summary": "This method failed its check, against 20 barriers for holes by photoemission on MoS₂ and WS₂ of one or more layers. A change of insulator was 1.31 eV off (root mean square), where 0.5 was allowed and predicting no change gives 1.28. The values were 1.0 eV off, and the worst, one each of TiO₂ and ZnO, 2.5 eV. Three changes of channel on silica were 0.95 eV off, against 0.57. Six conduction edges by internal photoemission were from 0.4 eV too low to 1.4 eV too high. These figures are from before hydrogen was tethered to the anions in the melt. The channel's gap, which the barrier for electrons subtracts, is unchecked, as are the density, the permittivity and the bonds.", "properties": {}}, "caveats": ["The barriers rest on the dipoles of the film's faces, which the potential and the assumed amount of hydrogen set, and the standard errors leave that out. The potential feels no long-range field, and nothing keeps a film unpolarised. So a stack's barriers are for the film's middle, between faces whose own can differ by 2 eV. An insulator that is grown on a sheet may meet it quite differently, and its screening of the sheet's gap isn't included.", "A stack has a gap if r²SCAN gives it over 0.3 eV at its one k-point. The others are averaged in, and the mean is unsound if they are the majority.", "By our own rule, a cell is partly crystallised if its cations' strongest Bragg peak is over half a perfect crystal's. Glassy ones have 0.15 to 0.4 of it, and some lie between.", "The hybrid's gaps of these glasses can miss those of real films by about 2 eV either way. Silica's is 9.9 eV against a measured 8.9 (Afanas'ev and Stesmans, 2000).", "The quick quench leaves defects in some films, such as molecules of water, or silicon with under four anions."], "against_photoemission": "This very pair wasn't compared. In the check's ZrO₂ on monolayer MoS₂, the barrier for holes is 1.51 eV below one group's measured value. In the check's ZrO₂ on multilayer MoS₂, the barrier for holes is 0.23 eV above one group's measured value. Those two groups' measurements conflict by about 1.7 eV, once the calculated change with thickness is allowed for. Nitrogen moves the valence edge, and this design may miss by another amount.", "this_stack": {"electron_barrier_ev": 1.408, "hole_barrier_ev": 0.563, "r2scan_gap_at_one_k_point_ev": 1.788}, "mean_of_all_stacks": {"electron_barrier_ev": 1.735, "hole_barrier_ev": 0.237, "percent_with_a_gap": 100.0}, "partly_crystallised": false, "strongest_bragg_peak_of_the_cations": 0.415, "closest_pair_across_without_hydrogen": {"atoms": "S–O", "angstrom": 3.02}, "hydrogens_on_no_anion": 0, "oxygens_with_two_or_more_hydrogens": 0, "silicons_with_under_four_anions": 0, "quench_ps": 13.8, "structure_from_learned_potential": {"lattice_angstrom": [[11.0, 0.0, 0.0], [-5.5, 9.526, 0.0], [0.0, 0.0, 24.205]], "sites_fractional": [["Mo", 0.1801, 0.6563, 0.0633], ["S", 0.8471, 0.323, 0.9994], ["S", 0.8458, 0.3238, 0.1279], ["Mo", 0.348, 0.99, 0.0637], ["S", 0.0129, 0.6572, 0.9992], ["S", 0.0118, 0.6554, 0.1272], ["Mo", 0.1799, 0.1572, 0.0645], ["S", 0.8463, 0.8242, 0.9997], ["S", 0.8455, 0.823, 0.1281], ["Mo", 0.3457, 0.4894, 0.063], ["S", 0.0128, 0.1564, 0.0008], ["S", 0.012, 0.1569, 0.1285], ["Mo", 0.5144, 0.8234, 0.0628], ["S", 0.179, 0.4892, 0.9992], ["S", 0.1807, 0.491, 0.1278], ["Mo", 0.5137, 0.3232, 0.0638], ["S", 0.1812, 0.9915, 0.0005], ["S", 0.1808, 0.9894, 0.1283], ["Mo", 0.6807, 0.6564, 0.0631], ["S", 0.3459, 0.3223, 0.9996], ["S", 0.3476, 0.325, 0.1282], ["Mo", 0.8456, 0.9895, 0.0641], ["S", 0.5133, 0.6559, 0.9987], ["S", 0.5135, 0.655, 0.1257], ["Mo", 0.6806, 0.1563, 0.0634], ["S", 0.3469, 0.8236, 0.999], ["S", 0.3483, 0.8231, 0.1272], ["Mo", 0.8459, 0.4894, 0.0632], ["S", 0.5138, 0.1566, 0.9992], ["S", 0.5141, 0.156, 0.1276], ["Mo", 0.0124, 0.8232, 0.0639], ["S", 0.6798, 0.4894, 0.9991], ["S", 0.681, 0.4908, 0.1277], ["Mo", 0.013, 0.3238, 0.0641], ["S", 0.6813, 0.9906, 0.9991], ["S", 0.6791, 0.9898, 0.1278], ["O", 0.5723, 0.8766, 0.6968], ["O", 0.7441, 0.5808, 0.6796], ["Zr", 0.6487, 0.7854, 0.3061], ["O", 0.5929, 0.5797, 0.4698], ["O", 0.4401, 0.0202, 0.2737], ["Zr", 0.3504, 0.0801, 0.6184], ["O", 0.6751, 0.1382, 0.3965], ["Zr", 0.6483, 0.3785, 0.6477], ["O", 0.2251, 0.5844, 0.3111], ["O", 0.1116, 0.1849, 0.5017], ["Zr", 0.0314, 0.8399, 0.5113], ["O", 0.8928, 0.8803, 0.7866], ["Zr", 0.0129, 0.0914, 0.3198], ["O", 0.3288, 0.7217, 0.5513], ["N", 0.7648, 0.3176, 0.6977], ["Zr", 0.6347, 0.1, 0.3123], ["N", 0.352, 0.6183, 0.6794], ["O", 0.5396, 0.3088, 0.2332], ["Zr", 0.3753, 0.198, 0.2801], ["O", 0.4974, 0.882, 0.3461], ["Zr", 0.9403, 0.5487, 0.4433], ["N", 0.5302, 0.0555, 0.4879], ["O", 0.2324, 0.9354, 0.5562], ["O", 0.6439, 0.5351, 0.5866], ["O", 0.0337, 0.8984, 0.8884], ["Zr", 0.1674, 0.2937, 0.5746], ["O", 0.8133, 0.1102, 0.7171], ["O", 0.0904, 0.6847, 0.5013], ["Zr", 0.0652, 0.0547, 0.6778], ["Zr", 0.6119, 0.2982, 0.4167], ["Zr", 0.3456, 0.7984, 0.2778], ["N", 0.3328, 0.7338, 0.4385], ["Zr", 0.7896, 0.7273, 0.6099], ["N", 0.2851, 0.5255, 0.8033], ["O", 0.785, 0.008, 0.3037], ["Zr", 0.515, 0.4231, 0.5242], ["N", 0.1095, 0.4376, 0.6133], ["O", 0.5764, 0.1121, 0.7766], ["Zr", 0.4592, 0.7771, 0.6221], ["Si", 0.1526, 0.7849, 0.7098], ["Zr", 0.8014, 0.6616, 0.7556], ["O", 0.6296, 0.6999, 0.7524], ["O", 0.8673, 0.8743, 0.6755], ["Si", 0.1786, 0.534, 0.6717], ["Zr", 0.3647, 0.041, 0.754], ["Zr", 0.6125, 0.0815, 0.6839], ["O", 0.4396, 0.95, 0.628], ["N", 0.3522, 0.4519, 0.5413], ["O", 0.1778, 0.7646, 0.2388], ["O", 0.0915, 0.1583, 0.7475], ["N", 0.6264, 0.8765, 0.4397], ["Si", 0.4771, 0.7813, 0.4009], ["N", 0.5018, 0.7742, 0.2459], ["Zr", 0.6889, 0.4313, 0.2871], ["Zr", 0.7502, 0.3144, 0.7805], ["O", 0.4783, 0.6516, 0.3654], ["Zr", 0.7441, 0.7656, 0.455], ["O", 0.2338, 0.3992, 0.4221], ["N", 0.7221, 0.1254, 0.6084], ["N", 0.8599, 0.8631, 0.5322], ["O", 0.0746, 0.416, 0.7159], ["O", 0.2733, 0.0847, 0.811], ["Zr", 0.4156, 0.7104, 0.7582], ["Zr", 0.0022, 0.465, 0.3189], ["O", 0.4328, 0.2796, 0.4514], ["O", 0.4231, 0.4002, 0.3029], ["O", 0.0154, 0.9102, 0.3154], ["N", 0.1904, 0.9523, 0.6867], ["Zr", 0.7463, 0.912, 0.7483], ["N", 0.7252, 0.6538, 0.2778], ["N", 0.0701, 0.4409, 0.5042], ["O", 0.0023, 0.7113, 0.7412], ["Zr", 0.9089, 0.2774, 0.6522], ["O", 0.034, 0.6337, 0.3683], ["N", 0.8081, 0.1311, 0.4937], ["Zr", 0.6847, 0.23, 0.5404], ["Zr", 0.998, 0.2687, 0.4506], ["O", 0.2353, 0.1863, 0.6235], ["O", 0.9038, 0.5591, 0.2782], ["Si", 0.6595, 0.0405, 0.4529], ["Zr", 0.2912, 0.4455, 0.3401], ["O", 0.59, 0.884, 0.8066], ["N", 0.7475, 0.3906, 0.4807], ["O", 0.0838, 0.3126, 0.3138], ["O", 0.7374, 0.4782, 0.3724], ["N", 0.9127, 0.7256, 0.4424], ["O", 0.0087, 0.1106, 0.4028], ["O", 0.8433, 0.4065, 0.5956], ["Zr", 0.9048, 0.7187, 0.3431], ["Zr", 0.0746, 0.0282, 0.8282], ["Zr", 0.2811, 0.5552, 0.4888], ["N", 0.5256, 0.2563, 0.5755], ["Zr", 0.0385, 0.5657, 0.5742], ["Zr", 0.3323, 0.8808, 0.4957], ["O", 0.7684, 0.7844, 0.3718], ["O", 0.9216, 0.3382, 0.8136], ["O", 0.7876, 0.2932, 0.2912], ["Zr", 0.0955, 0.3346, 0.7939], ["O", 0.1708, 0.1435, 0.2496], ["N", 0.4831, 0.1879, 0.6866], ["N", 0.9764, 0.1383, 0.6169], ["O", 0.7316, 0.4817, 0.7952], ["O", 0.5411, 0.2328, 0.3356], ["O", 0.9558, 0.7076, 0.5844], ["O", 0.1326, 0.6607, 0.6602], ["O", 0.6476, 0.8154, 0.5957], ["O", 0.2384, 0.1734, 0.3518], ["O", 0.9469, 0.3794, 0.3964], ["Zr", 0.219, 0.1554, 0.4337], ["O", 0.2029, 0.9729, 0.4545], ["N", 0.0756, 0.2007, 0.8582], ["Zr", 0.8117, 0.018, 0.5658], ["N", 0.2993, 0.8213, 0.7491], ["H", 0.1467, 0.1494, 0.2117], ["H", 0.7678, 0.6768, 0.2388], ["H", 0.0808, 0.7169, 0.2281], ["H", 0.4998, 0.7373, 0.2072], ["H", 0.0041, 0.8267, 0.9158], ["H", 0.5788, 0.9671, 0.8079], ["H", 0.3323, 0.5201, 0.8391], ["H", 0.0527, 0.2075, 0.8983]]}, "structure_after_r2scan": {"lattice_angstrom": [[11.0, 0.0, 0.0], [-5.5, 9.526, 0.0], [0.0, 0.0, 24.205]], "sites_fractional": [["Mo", 0.1989, 0.6002, 0.0607], ["S", 0.8654, 0.266, 0.9957], ["S", 0.8658, 0.2671, 0.125], ["Mo", 0.3661, 0.9341, 0.061], ["S", 0.033, 0.6008, 0.9958], ["S", 0.0315, 0.5992, 0.1249], ["Mo", 0.1988, 0.0997, 0.0598], ["S", 0.8647, 0.7657, 0.9966], ["S", 0.8658, 0.7664, 0.1254], ["Mo", 0.3649, 0.4329, 0.0605], ["S", 0.031, 0.0991, 0.9962], ["S", 0.0319, 0.0997, 0.1245], ["Mo", 0.5322, 0.7666, 0.061], ["S", 0.1988, 0.4337, 0.9959], ["S", 0.1987, 0.4333, 0.1253], ["Mo", 0.5324, 0.2669, 0.0606], ["S", 0.2003, 0.9331, 0.9962], ["S", 0.1991, 0.9348, 0.1251], ["Mo", 0.6989, 0.5993, 0.0609], ["S", 0.3658, 0.2669, 0.9956], ["S", 0.3643, 0.2656, 0.1246], ["Mo", 0.8645, 0.9325, 0.0607], ["S", 0.5323, 0.6001, 0.9963], ["S", 0.5317, 0.5986, 0.1251], ["Mo", 0.6989, 0.0999, 0.0606], ["S", 0.366, 0.7672, 0.9964], ["S", 0.3653, 0.7672, 0.1252], ["Mo", 0.8659, 0.4334, 0.0599], ["S", 0.5324, 0.1001, 0.9961], ["S", 0.5332, 0.1014, 0.1253], ["Mo", 0.0328, 0.767, 0.0608], ["S", 0.6987, 0.4334, 0.9958], ["S", 0.7006, 0.4333, 0.1248], ["Mo", 0.0322, 0.267, 0.0605], ["S", 0.6982, 0.9327, 0.9962], ["S", 0.6986, 0.9333, 0.1256], ["O", 0.5687, 0.8976, 0.6981], ["O", 0.7341, 0.6006, 0.6807], ["Zr", 0.644, 0.7838, 0.3059], ["O", 0.581, 0.6026, 0.4714], ["O", 0.489, 0.0195, 0.2573], ["Zr", 0.3435, 0.0989, 0.619], ["O", 0.6652, 0.1525, 0.3966], ["Zr", 0.6421, 0.3987, 0.6486], ["O", 0.2187, 0.6015, 0.3133], ["O", 0.1048, 0.2029, 0.504], ["Zr", 0.0238, 0.8596, 0.5129], ["O", 0.8869, 0.9016, 0.7886], ["Zr", 0.0096, 0.1089, 0.3221], ["O", 0.3188, 0.7396, 0.5537], ["N", 0.7581, 0.337, 0.6991], ["Zr", 0.6429, 0.1067, 0.3101], ["N", 0.3462, 0.6391, 0.6822], ["O", 0.539, 0.3402, 0.2319], ["Zr", 0.3733, 0.2487, 0.2806], ["O", 0.4847, 0.8922, 0.3443], ["Zr", 0.9366, 0.5631, 0.4469], ["N", 0.5211, 0.0701, 0.4888], ["O", 0.2259, 0.956, 0.5571], ["O", 0.6368, 0.5525, 0.5866], ["O", 0.0366, 0.9187, 0.8902], ["Zr", 0.1625, 0.3105, 0.578], ["O", 0.8085, 0.1315, 0.7184], ["O", 0.0848, 0.7064, 0.5036], ["Zr", 0.0561, 0.0718, 0.6804], ["Zr", 0.6025, 0.3102, 0.4129], ["Zr", 0.3581, 0.808, 0.2705], ["N", 0.3284, 0.7509, 0.4402], ["Zr", 0.779, 0.7448, 0.611], ["N", 0.2787, 0.5457, 0.8054], ["O", 0.7769, 0.014, 0.3028], ["Zr", 0.5104, 0.4411, 0.5233], ["N", 0.1049, 0.4582, 0.6151], ["O", 0.5702, 0.1357, 0.7785], ["Zr", 0.4511, 0.7967, 0.6242], ["Si", 0.1469, 0.8056, 0.7122], ["Zr", 0.7945, 0.6834, 0.7566], ["O", 0.6224, 0.7222, 0.7556], ["O", 0.8584, 0.8924, 0.6777], ["Si", 0.1731, 0.5538, 0.6736], ["Zr", 0.3601, 0.0646, 0.755], ["Zr", 0.6068, 0.1014, 0.6846], ["O", 0.4313, 0.9689, 0.6307], ["N", 0.3441, 0.4652, 0.5422], ["O", 0.186, 0.7752, 0.2328], ["O", 0.085, 0.1792, 0.7495], ["N", 0.6222, 0.8957, 0.4373], ["Si", 0.47, 0.7977, 0.4005], ["N", 0.489, 0.7411, 0.2453], ["Zr", 0.6994, 0.4431, 0.2842], ["Zr", 0.7442, 0.3372, 0.7823], ["O", 0.4718, 0.665, 0.3678], ["Zr", 0.7367, 0.7848, 0.4563], ["O", 0.2236, 0.4169, 0.4259], ["N", 0.7147, 0.1466, 0.6094], ["N", 0.8521, 0.8826, 0.5332], ["O", 0.0673, 0.4373, 0.718], ["O", 0.2684, 0.1101, 0.8117], ["Zr", 0.4101, 0.73, 0.7613], ["Zr", 0.0002, 0.4805, 0.3212], ["O", 0.4277, 0.2982, 0.4502], ["O", 0.4138, 0.4389, 0.2972], ["O", 0.0154, 0.9296, 0.323], ["N", 0.1828, 0.9716, 0.6887], ["Zr", 0.7397, 0.9352, 0.7508], ["N", 0.7337, 0.6686, 0.2775], ["N", 0.0595, 0.4634, 0.5052], ["O", 0.9959, 0.73, 0.7434], ["Zr", 0.9033, 0.2998, 0.6535], ["O", 0.0261, 0.6464, 0.3723], ["N", 0.7986, 0.1476, 0.495], ["Zr", 0.6763, 0.2489, 0.5401], ["Zr", 0.9892, 0.2864, 0.4535], ["O", 0.2264, 0.2024, 0.6267], ["O", 0.9153, 0.5805, 0.277], ["Si", 0.6511, 0.0569, 0.4532], ["Zr", 0.2813, 0.4658, 0.3438], ["O", 0.5824, 0.9066, 0.8087], ["N", 0.7328, 0.405, 0.4786], ["O", 0.075, 0.329, 0.3156], ["O", 0.7266, 0.489, 0.3679], ["N", 0.903, 0.7387, 0.4447], ["O", 0.0027, 0.1295, 0.4044], ["O", 0.8379, 0.4283, 0.5962], ["Zr", 0.902, 0.7329, 0.3462], ["Zr", 0.0695, 0.0494, 0.8298], ["Zr", 0.2747, 0.5746, 0.4919], ["N", 0.5189, 0.2741, 0.5757], ["Zr", 0.0341, 0.5902, 0.577], ["Zr", 0.3224, 0.8989, 0.4951], ["O", 0.7577, 0.7891, 0.3729], ["O", 0.9144, 0.3584, 0.8159], ["O", 0.7888, 0.3098, 0.291], ["Zr", 0.0876, 0.355, 0.7952], ["O", 0.1629, 0.1564, 0.2508], ["N", 0.4774, 0.2078, 0.6869], ["N", 0.9685, 0.1578, 0.6187], ["O", 0.7262, 0.5055, 0.7969], ["O", 0.5245, 0.2384, 0.3305], ["O", 0.9489, 0.7292, 0.5864], ["O", 0.1267, 0.6809, 0.6625], ["O", 0.6397, 0.8333, 0.5972], ["O", 0.2376, 0.2165, 0.3531], ["O", 0.9362, 0.3919, 0.3987], ["Zr", 0.2131, 0.1801, 0.4361], ["O", 0.1954, 0.9952, 0.4552], ["N", 0.0615, 0.2165, 0.8597], ["Zr", 0.8033, 0.0365, 0.5679], ["N", 0.2959, 0.845, 0.7504], ["H", 0.1278, 0.1279, 0.2136], ["H", 0.7793, 0.6959, 0.2392], ["H", 0.0853, 0.7186, 0.2384], ["H", 0.474, 0.6662, 0.2172], ["H", 0.0277, 0.8303, 0.9001], ["H", 0.5711, 0.9898, 0.8098], ["H", 0.3262, 0.541, 0.8413], ["H", 0.0233, 0.223, 0.8972]]}, "definitions": "The barrier for holes is the channel's valence edge less the insulator's, and that for electrons is the insulator's conduction edge less the channel's. By our own rule, the glass's valence edge passes over one filled level for every 20 anions, which in oxides usually puts it 0.2 to 0.7 eV under the highest, and with nitrogen can put it further. Its conduction edge passes over up to as many empty levels that are spread over fewer than ten atoms.", "run_times": ["r²SCAN and HSE06 on the channel in our DFT code, 2 runs (3 to 12 atoms): 8 to 30 s each on 16 vCPUs (AMD EPYC, Intel Xeon).", "melt, quench and vibrations of the glass with PET-MAD, 6 runs (104 atoms): 946 to 2,155 s each on 4 vCPUs (AMD EPYC, Intel Xeon).", "r²SCAN relaxation of the glass in our DFT code, 6 runs (104 atoms): 159 to 1,494 s each on 16 vCPUs (AMD EPYC, Intel Xeon).", "levels of the glass in our DFT code, once with HSE06 and twice with dielectric-dependent PBE0, 6 runs (104 atoms): 212 to 431 s each on 16 vCPUs (AMD EPYC).", "melt and quench of the film with PET-MAD, 16 runs (121 atoms): 1,319 to 2,194 s each on 4 vCPUs (AMD EPYC, Intel Xeon).", "relaxation of the sheet on the film with PET-MAD and D3, 16 runs (157 atoms): 412 to 979 s each on 4 vCPUs (AMD EPYC).", "r²SCAN+rVV10 relaxation of the stack in our DFT code, 16 runs (157 atoms): 68 to 267 s each on 16 vCPUs (AMD EPYC, Intel Xeon)."]}